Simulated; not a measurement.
{"formula": "WMoSeS3", "space_group": "P3m1", "property": "Raman spectrum", "method": {"name": "harmonic modes at Γ, from force constants by displacements in r²SCAN+rVV10, and Born charges and Raman tensors by perturbation theory in r²SCAN, with Placzek's formula for a powder's areas at 532 nm and 300 K, off resonance", "program": "The DFT code, with our own scripts for the modes, their symmetries and their areas", "known_error": "In our tests on 40 insulators, half of 110 measured Raman lines were met within 1.4%, and nine in ten within 7%; the line of largest area was the one that is measured strongest in 8 of 10 crystals (whose spectra we took from memory), and no efficiency was set against a measured one."}, "notes": ["Strongest means of largest area. Widths aren't calculated, and a narrow line may stand taller.", "Only a few kinds of bond are examined in naming a mode's motion, so it may also stretch others.", "Polar modes are given at their transverse frequencies, with only the Raman area that is scattered within about 15 cm⁻¹ of those. Their longitudinal and oblique waves scatter at other frequencies, and are left out of the lines, the total and the shares.", "The values leave out spin–orbit coupling."], "caution": "Some of these results are doubtful; see the notes after them.", "values": {"lines_allowed_by_symmetry": 22, "strongest_line_cm-1": 248, "strongest_line_percent_of_area": 30, "strongest_line_efficiency_1e-9_per_cm_per_sr": 1500, "total_efficiency_1e-9_per_cm_per_sr": 4900, "lines": [{"frequency_cm-1": 17, "symmetry": "E", "area_percent_of_strongest": null, "kinetic_energy_and_motion": "W 38%, Se 30%, Mo 18%"}, {"frequency_cm-1": 19, "symmetry": "E", "area_percent_of_strongest": null, "kinetic_energy_and_motion": "W 48%, S 30%, Mo 21%"}, {"frequency_cm-1": 27, "symmetry": "E", "area_percent_of_strongest": null, "kinetic_energy_and_motion": "Mo 38%, S 27%, W 22%"}, {"frequency_cm-1": 31, "symmetry": "A1", "area_percent_of_strongest": null, "kinetic_energy_and_motion": "W 37%, Se 31%, Mo 19%"}, {"frequency_cm-1": 34, "symmetry": "A1", "area_percent_of_strongest": null, "kinetic_energy_and_motion": "W 49%, S 29%, Mo 21%"}, {"frequency_cm-1": 47, "symmetry": "A1", "area_percent_of_strongest": null, "kinetic_energy_and_motion": "Mo 37%, S 27%, W 24%"}, {"frequency_cm-1": 172, "symmetry": "E", "area_percent_of_strongest": "<1", "kinetic_energy_and_motion": "Se 100%"}, {"frequency_cm-1": 248, "symmetry": "A1", "area_percent_of_strongest": 100, "kinetic_energy_and_motion": "Se 100%"}, {"frequency_cm-1": 283, "symmetry": "E", "area_percent_of_strongest": "<1", "kinetic_energy_and_motion": "S 100%; stretches Mo–S"}, {"frequency_cm-1": 293, "symmetry": "E", "area_percent_of_strongest": "<1", "kinetic_energy_and_motion": "S 100%; stretches W–S"}, {"frequency_cm-1": 294, "symmetry": "E", "area_percent_of_strongest": "<1", "kinetic_energy_and_motion": "S 98%; stretches W–S"}, {"frequency_cm-1": 295, "symmetry": "E", "area_percent_of_strongest": 9, "kinetic_energy_and_motion": "Mo 61%, Se 37%"}, {"frequency_cm-1": 351, "symmetry": "E", "area_percent_of_strongest": 16, "kinetic_energy_and_motion": "S 74%, W 26%; stretches W–S"}, {"frequency_cm-1": 351, "symmetry": "E", "area_percent_of_strongest": 71, "kinetic_energy_and_motion": "S 74%, W 26%; stretches W–S"}, {"frequency_cm-1": 362, "symmetry": "A1", "area_percent_of_strongest": "<1", "kinetic_energy_and_motion": "Mo 62%, Se 38%"}, {"frequency_cm-1": 379, "symmetry": "E", "area_percent_of_strongest": 48, "kinetic_energy_and_motion": "S 60%, Mo 40%; stretches Mo–S"}, {"frequency_cm-1": 411, "symmetry": "A1", "area_percent_of_strongest": 27, "kinetic_energy_and_motion": "S 100%; stretches Mo–S"}, {"frequency_cm-1": 420, "symmetry": "A1", "area_percent_of_strongest": "<1", "kinetic_energy_and_motion": "S 100%; stretches W–S"}, {"frequency_cm-1": 423, "symmetry": "A1", "area_percent_of_strongest": 63, "kinetic_energy_and_motion": "S 100%; stretches W–S"}, {"frequency_cm-1": 434, "symmetry": "A1", "area_percent_of_strongest": "<1", "kinetic_energy_and_motion": "S 75%, W 25%; stretches W–S"}, {"frequency_cm-1": 436, "symmetry": "A1", "area_percent_of_strongest": "<1", "kinetic_energy_and_motion": "S 75%, W 25%; stretches W–S"}, {"frequency_cm-1": 467, "symmetry": "A1", "area_percent_of_strongest": "<1", "kinetic_energy_and_motion": "S 61%, Mo 39%; stretches Mo–S"}], "optical_modes_by_where_symmetry_allows_them": {"Raman and infrared": "11A1 + 11E"}, "mean_electronic_permittivity": 11.56}, "structure": {"cell": {"a": 3.201, "c": 25.276}, "sites": [["W", "1a", 0, 0, 0], ["W", "1b", "1/3", "2/3", 0.2461], ["Mo", "1a", 0, 0, 0.4917], ["Mo", "1b", "1/3", "2/3", 0.7455], ["Se", "1a", 0, 0, 0.6784], ["Se", "1a", 0, 0, 0.8125], ["S", "1a", 0, 0, 0.1847], ["S", "1a", 0, 0, 0.3075], ["S", "1b", "1/3", "2/3", 0.0614], ["S", "1b", "1/3", "2/3", 0.4305], ["S", "1b", "1/3", "2/3", 0.5529], ["S", "1b", "1/3", "2/3", 0.9386]], "relaxed_in": "r²SCAN+rVV10", "starting_structure": "a calculated one from the Alexandria database"}, "ground_state": {"method": "r²SCAN+rVV10", "program": "dft", "energy_above_hull_meV_per_atom": 10, "magnetic_order": "none"}, "notes_on_the_results": {"notes": ["Its lines under 50 cm⁻¹ aren't counted among the strongest, in the shares or in the efficiencies. They lie close to the laser's own line, and their areas go nearly as the inverse square of an unsure frequency. As calculated, and in percent of the strongest line above 50 cm⁻¹, those areas are under 1 at 17, under 1 at 19, 18 at 27, under 1 at 31, under 1 at 34 and under 1 at 47 cm⁻¹.", "The line at 351 cm⁻¹ is 71% as strong as the strongest, so the calculation's error could make them change places.", "In the vibration at 248 cm⁻¹, with the largest move of an atom taken as 0.1 Å, the first-order changes of length include +0.07 Å for Mo–Se (2.51 Å long).", "For the three strongest lines above 50 cm⁻¹, the sites with at least 15% of the kinetic energy are: Se1 (50%) and Se2 (50%) in the A1 line at 248 cm⁻¹; S1 (30%), S2 (30%) and W2 (21%) in the E line at 351 cm⁻¹; S2 (32%), S6 (26%), S1 (25%) and S3 (16%) in the A1 line at 423 cm⁻¹. An element's sites are numbered in the structure's order.", "With a least direct gap of only 0.99 eV in r²SCAN+rVV10, the Raman strengths are rough, and in our test a gap of 1.2 eV gave ZnO the wrong strongest line. They grow fast as a gap narrows, so any error in the gap shows in them, and a laser of 2.33 eV that is near the real gap, or above it, gives other strengths, by resonance.", "The lowest frequency is too near zero to tell whether the crystal would distort, since for such a vibration a real one under 20 cm⁻¹ can't be told from an imaginary one.", "In its harmonic spectrum, by frozen waves, a mode at Γ or on the zone's boundary is too soft, beside the calculation's noise, to be sure of its frequency or that it's real.", "The remaining notes are on the crystal's structure and ground state.", "At its size, the gap in r²SCAN+rVV10 is typically 20 to 40% too narrow, by our tests, and can be under half the real one."]}, "run_times": {"this_property": ["r²SCAN+rVV10 finite-difference Γ-point phonons with their ground state (12 atoms, 144 k-points): 2.0 min on 16 vCPUs (AMD EPYC).", "r²SCAN DFPT permittivity and Born charges with their ground state (12 atoms, 144 k-points, further k-points of its own for the field's response): 33 s on 16 vCPUs (AMD EPYC).", "r²SCAN DFPT Raman tensors and χ⁽²⁾ with their ground state (12 atoms, 49 k-points, 338-point k-mesh for the density and further k-points of its own for the field's response): 2.6 min on 16 vCPUs (AMD EPYC).", "Together these used 82 vCPU-minutes."]}}